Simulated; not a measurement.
{"title": "HF splitting its H–F bond, from starts over AlF₂ and O, on bare amorphous Al₂O₃ (after 2 HF)", "sort": "a cation's further halogenation", "process": "chemical etching, by neutral molecules or atoms in a vacuum, with no ions, light or solvent", "equation": "*AlF₂ + HF(g) → *AlF₂–F + H (on 1 O), where F104 is shared with Al89", "notation": "A star marks an atom that is bound to the rest of the solid, a dot a dangling bond, and (g) one molecule or atom in the gas. A cation is written with every halogen that touches it, shared ones included, and without its other anions, so that isn't its valence.", "surface": "bare amorphous Al₂O₃. The surface had already been through *Al + *O + HF(g) → *Al–F + *O–H. Then came *AlF + *O + HF(g) → *AlF–F + *O–H. Each earlier step gave the lowest such product that a search found, whatever its barrier.", "molecules": ["HF, hydrogen fluoride"], "series": [{"series": "A molecule parts over two of the surface's atoms (the etchant: HF; the proton's relay: none; the earlier steps: 2 × HF on one cation; the atoms to which its halves are drawn: a cation and O)", "what_changes": "the surface and its site", "here": "bare amorphous Al₂O₃; Al and O"}, {"series": "A molecule parts over two of the surface's atoms (the etchant: HF; the proton's relay: none; the surface: bare amorphous Al₂O₃; the atoms to which its halves are drawn: Al and O; the earlier steps' gas: HF)", "what_changes": "the number of earlier steps on that atom", "here": "2"}, {"series": "A molecule parts over two of the surface's atoms (the etchant: HX; the proton's relay: none; the surface: bare amorphous Al₂O₃; the earlier steps: 2 × HX on one Al; the atoms to which its halves are drawn: Al and O)", "what_changes": "the halogen X", "here": "F"}], "method": {"slab": "The slab was cut from a glass that the learned potential PET-MAD-S 1.6 quenched from the melt, and that r²SCAN+rVV10 relaxed to zero stress. Its lower part is held, and carries three split water molecules. That potential placed the water, and annealed the slab, and r²SCAN+rVV10 then chose among several forms. For this record DFT relaxed all but the 52 held atoms of the slab's 103 (Al₃₆H₈O₅₇F₂), in a periodic cell of 10.36 by 10.70 Å at 90° (1.11 nm²) that is 27.5 Å high. The cell's sides and the held atoms' places were set beforehand, with our DFT code, another plane-wave PAW code.", "dft": "Plane-wave PAW DFT in VASP 6.6.1, with a cutoff of 500 eV, the Γ point alone, Gaussian smearing of 0.01 eV and a dipole correction. Each gas is one molecule in a box, at the same cutoff. The PAW datasets are VASP's Al, F_GW_new, H_GW and O_GW_new, whose projectors are applied in real space on slabs. Structures were converged on r²SCAN+rVV10's own forces, to 0.03 eV/Å unless a doubt says otherwise, by our optimiser, in which a learned potential only chooses the next point. Each energy is then a single point from a fresh start, with its total moment held at a whole number. Where a closed shell on a slab had orbitals that polarise easily, or a narrow gap, a start with opposed moments was tried too, and a triplet if that won, if the gap was narrow or, in r²SCAN+rVV10, if one atom had filled and empty levels close together. A molecule with a small gap was tried at other total moments. Other methods began from r²SCAN+rVV10's moments, and on a slab kept an open shell's total. The lowest state is given, and that search can miss a lower one. The values in HSE06-D3(BJ), rev-vdW-DF2 and RPBE are such single points on r²SCAN+rVV10's structures, and not those methods' own minima or saddles. RPBE has no dispersion term, so can put a state that dispersion binds, as it does a large adsorbed molecule, far too high. Short launches in RPBE start each run, seed its spins, and print the charges of r²SCAN+rVV10's orbitals, which they then hold still. Their energies and forces, of which VASP can warn, aren't used. HSE06's exact exchange is on VASP's coarser grid (PRECFOCK = Fast), which by an estimate puts about 1% of such cases off by 0.02 to 0.05 eV, or over 10% of a small value.", "search": "Paths were searched with the potential PET-MAD (PET-MAD-S 1.6, learned from r²SCAN without spin), with D3(BJ) added. From 2 choices of reacting atoms it relaxed 112 poses with the bonds half made, tried to climb from 17 of them to saddles, and drove the bonds from 26 other starts, and found 2 paths, repeats included. The choices were of these sorts: over two bonded atoms; over two atoms that aren't bonded. One of the lowest paths was then tried in DFT. Each saddle has a negative curvature in DFT, and was followed down on both sides. A lower path, or another reaction altogether, may exist. Any barrier between the gas and the path's start wasn't searched for in DFT. Beside those counts, a second search from 36 new starts, with another learned potential, offered DFT one further path.", "zero_point_terms": "They are harmonic, from the vibrations of 14 atoms at and around the reacting bonds, with all the others held. DFT's are from central differences of 0.03 Å, which soften the turning of an X–H, so that a free H₂'s or HF's reads up to about 200i cm⁻¹. "}, "known_errors": ["This sort of step hasn't been checked against measurements. Where 17 saddles from the same search were set against experiments, mostly for small molecules on silicon and metals, r²SCAN+rVV10's energy from the gas was off by 0.38 eV on average (70% of their mean size), and too low in 16. These checks, and any counts of repeated searches, are from calculations in our DFT code, another code. The quickest 26 of 28 steps that were searched afresh in both codes had the same sort of outcome, though in one a search found only a part of the path. Their r²SCAN+rVV10 barriers and other energies differed by a mean 0.018 eV (under 2%), and by at most 0.05 eV but for two reaction energies (0.13 and 0.28 eV), whose searches probably found different products. The other 2 weren't compared.", "In a random 44 steps with a whole barrier, a harder search from another seed moved that by a mean 0.04 eV (3%), and lowered no highest saddle by over 0.05 eV, but in two it found only a barrier 0.3 or 0.5 eV (5 or 48%) higher. Of eight with a partial or stray path, it lowered one by 1.05 eV (75% of those barriers' mean). Of 11 with no barrier, it gave a saddle in one. ", "Energies are electronic ones, extrapolated to no smearing, with no zero-point, thermal or entropy terms and no spin–orbit coupling. They hold for this slab and coverage, and the slab's size wasn't varied for this case.", "A surface that earlier steps prepared may not be in its lowest form. "], "doubts": ["This is one patch of 1.1 nm² of one glass, whose sites differ from each other and from other patches'.", "Some of these results are doubtful; see the notes after them."], "reacting_bonds": {"mechanism_searched": "The molecule's F goes to Al. Its H is drawn towards O, but may end elsewhere.", "site_and_mechanism": "over two atoms that aren't bonded", "bonds_to_form": ["Al88–F104"], "bonds_to_break": ["F104–H105"], "pairs_that_the_search_drew_together": ["O90–H105"]}, "outcome": "Two saddles were found on the path. The reacting atom loses a halogen on the way, so the path doesn't end in the named product. On its path the gas has already split at other atoms by intermediate 1, at -1.26 eV in r²SCAN+rVV10, and the way on to the named cation is uphill.", "values": [{"quantity": "barrier, for a later part of the step, on a path to another product", "definition": "The energy of saddle 2 less that of intermediate 1. It's the path's largest rise from a minimum to a later saddle.", "eV": {"r²SCAN+rVV10": 0.72, "HSE06-D3(BJ)": 0.68, "rev-vdW-DF2": 0.7, "RPBE": 0.64}, "agreement": "The slab's 3 methods with dispersion span 0.04 eV, or 6% of r²SCAN+rVV10's value.", "zero_point_term_to_add_eV": {"r²SCAN+rVV10": -0.04}}, {"quantity": "saddle's energy from the gas, for a later part of the step, on a path to another product", "definition": "The energy of saddle 2 less that of the reactants apart. It's negative where the saddle lies below the gas's level.", "eV": {"r²SCAN+rVV10": -0.54, "HSE06-D3(BJ)": -0.34, "rev-vdW-DF2": -0.57, "RPBE": -0.46}, "agreement": "The slab's 3 methods with dispersion agree on the sign, and span 0.23 eV, or 43% of r²SCAN+rVV10's value. RPBE, without dispersion, has the same sign as r²SCAN+rVV10.", "zero_point_term_to_add_eV": {"r²SCAN+rVV10": 0.06}}, {"quantity": "reverse barrier, for a part of the step, with further reactions", "definition": "The energy of saddle 2 less that of the path's end. It's the largest such rise on the way back from the path's end. Each method takes its own largest such value, among the sound states that it calculated, so in rev-vdW-DF2 and RPBE it's from intermediate 1 to saddle 1. It isn't that of the equation as written, since other bonds have changed too (in the path's end, Al88–F100 parted).", "eV": {"r²SCAN+rVV10": 0.21, "HSE06-D3(BJ)": 0.18, "rev-vdW-DF2": 0.28, "RPBE": 0.41}, "agreement": "The slab's 3 methods with dispersion span 0.10 eV, or 48% of r²SCAN+rVV10's value.", "zero_point_term_to_add_eV": {"r²SCAN+rVV10": -0.01}}, {"quantity": "reaction energy, with further reactions", "definition": "The energy of the path's end less that of the reactants apart. It's negative where the step releases energy. The product is the minimum in which this path ends, and may not be the lowest. It isn't that of the equation as written, since other bonds have changed too (in the path's end, Al88–F100 parted).", "eV": {"r²SCAN+rVV10": -0.75, "HSE06-D3(BJ)": -0.52, "rev-vdW-DF2": -0.79, "RPBE": -0.64}, "agreement": "The slab's 3 methods with dispersion agree on the sign, and span 0.27 eV, or 36% of r²SCAN+rVV10's value. RPBE, without dispersion, has the same sign as r²SCAN+rVV10.", "zero_point_term_to_add_eV": {"r²SCAN+rVV10": 0.06}}, {"quantity": "reaction energy to the lowest product found", "definition": "The energy of the same bond's splitting, to the lowest product of a separate search over sites and conformers, which a learned potential proposed and DFT relaxed. No path to that product was calculated. This case's series take this value. Its route or site: over two atoms that aren't bonded. In it Al88 is bonded to F102, F104, O61, O71, F100 and O82; O90 is bonded to H105, Al75 and Al89; F104 is bonded to Al88; H105 is bonded to O90. The lowest product also has O46–Al54 and Al80–F100 formed, and O46–Al80 and Al54–O90 parted, which its energy includes.", "eV": {"r²SCAN+rVV10": -1.67, "HSE06-D3(BJ)": -1.41, "rev-vdW-DF2": -1.71, "RPBE": -1.52}, "agreement": "The slab's 3 methods with dispersion agree on the sign, and span 0.30 eV, or 18% of r²SCAN+rVV10's value. RPBE, without dispersion, has the same sign as r²SCAN+rVV10."}], "states": {"about": "All of these are r²SCAN+rVV10's, unless a key names another method. An atom's number is its place in the cell, and a bonded neighbour is any atom within about 1.3 times the sum of the covalent radii, which at a saddle can be a mere contact. Energies count from the surface before the step, with any arriving gas far away. An imaginary wavenumber is from DFT's curvature along a direction that the optimiser's model gave, so its size is roughly a lower limit. Stiff vibrations are the harmonic ones above 1300 cm⁻¹, of the atoms around the reacting bonds alone. A slab's gap and edges are those of the whole thin slab at its k-points, surface states and underside included, so they aren't the material's own. Where a molecule has no bound empty level, its LUMO is a state of its box. The dipole is the whole cell's, and is positive where its positive end is on top. Bader's charges are from VASP's smooth valence density, in basins that critic2 found, and in tests lay up to 0.23 e from those of our DFT code (about 6% of Si's, and 10% of H's). ", "in_order": [{"state": "the surface before the step", "is": "a minimum", "stiff_vibrations_per_cm": [3683, 3742], "bonded_neighbours_Å": {"Al88": "F100 1.67, F102 1.75, O71 1.87, O82 1.89, O61 1.94", "O90": "Al75 1.69, Al89 1.78, Al54 1.99"}, "bader_charges_e": {"Al88": 2.52, "O90": -1.63}, "gap_eV": {"r²SCAN+rVV10": 4.39, "HSE06-D3(BJ)": 5.47}, "band_edges_from_the_vacuum_eV": {"r²SCAN+rVV10": {"highest_filled": -8.03, "lowest_empty": -3.64}, "HSE06-D3(BJ)": {"highest_filled": -8.9, "lowest_empty": -3.43}}, "dipole_e_Å": -1.1}, {"state": "the arriving gas", "is": "a molecule of HF", "lengths_Å": {"F104–H105": 0.92}, "stiff_vibrations_per_cm": [4055], "bonded_neighbours_Å": {"F104": "H105 0.92", "H105": "F104 0.92"}, "bader_charges_e": {"F104": -0.77, "H105": 0.77}, "homo_lumo_gap_eV": {"r²SCAN+rVV10": 9.72, "HSE06-D3(BJ)": 10.73}}, {"state": "the path's start", "is": "a minimum", "energy_eV": -1.13, "lengths_Å": {"Al88–F104": 4.07, "F104–H105": 1.99, "O90–H105": 0.97}, "stiff_vibrations_per_cm": [3686, 3695, 3767], "bonded_neighbours_Å": {"Al88": "F102 1.69, F100 1.81, O71 1.83, O61 1.84, O82 1.86", "O90": "H105 0.97, Al75 1.71, Al89 2.00", "F104": "Al89 1.75", "H105": "O90 0.97"}, "bader_charges_e": {"Al88": 2.52, "O90": -1.54, "F104": -0.86, "H105": 0.71, "sum over the atoms from the gas": -0.15}, "gap_eV": {"r²SCAN+rVV10": 4.2, "HSE06-D3(BJ)": 5.29}, "dipole_e_Å": -1.03, "other_bonds_since_the_reactants": "Al80–F100 and Al89–F104 formed, and Al54–O90 parted"}, {"state": "saddle 1", "is": "a saddle", "energy_eV": -1.13, "lengths_Å": {"Al88–F104": 4.04, "F104–H105": 1.99, "O90–H105": 0.97}, "angles_deg": {"H105–F104–Al88": 77}, "stiff_vibrations_per_cm": [3688, 3694, 3764], "bonded_neighbours_Å": {"Al88": "F102 1.68, F100 1.84, O71 1.82, O61 1.84, O82 1.86", "O90": "H105 0.97, Al75 1.71, Al89 1.99", "F104": "Al89 1.75", "H105": "O90 0.97"}, "bader_charges_e": {"Al88": 2.52, "O90": -1.55, "F104": -0.86, "H105": 0.72, "sum over the atoms from the gas": -0.14}, "gap_eV": {"r²SCAN+rVV10": 4.2, "HSE06-D3(BJ)": 5.29}, "dipole_e_Å": -0.99, "other_bonds_since_the_reactants": "Al80–F100 and Al89–F104 formed, and O46–Al80 and Al54–O90 parted"}, {"state": "intermediate 1", "is": "a minimum", "energy_eV": -1.26, "lengths_Å": {"Al88–F104": 3.96, "F104–H105": 2.16, "O90–H105": 0.96}, "stiff_vibrations_per_cm": [3692, 3763, 3772], "bonded_neighbours_Å": {"Al88": "F102 1.68, F100 1.96, O71 1.80, O61 1.82, O82 1.84", "O90": "H105 0.96, Al75 1.73, Al89 1.95", "F104": "Al89 1.75", "H105": "O90 0.96"}, "bader_charges_e": {"Al88": 2.52, "O90": -1.53, "F104": -0.87, "H105": 0.7, "sum over the atoms from the gas": -0.17}, "gap_eV": {"r²SCAN+rVV10": 4.38, "HSE06-D3(BJ)": 5.46}, "dipole_e_Å": -0.92, "other_bonds_since_the_reactants": "O46–Al54, Al80–F100 and Al89–F104 formed, and O46–Al80 and Al54–O90 parted"}, {"state": "saddle 2", "is": "a saddle", "energy_eV": -0.54, "lengths_Å": {"Al88–F104": 2.83, "F104–H105": 2.21, "O90–H105": 0.96}, "angles_deg": {"H105–F104–Al88": 88}, "stiff_vibrations_per_cm": [3754, 3767, 3793], "bonded_neighbours_Å": {"Al88": "F102 1.65, O71 1.73, O61 1.81, O82 1.84", "O90": "H105 0.96, Al75 1.71, Al89 1.95", "F104": "Al89 1.69", "H105": "O90 0.96"}, "bader_charges_e": {"Al88": 2.49, "O90": -1.52, "F104": -0.86, "H105": 0.7, "sum over the atoms from the gas": -0.16}, "gap_eV": {"r²SCAN+rVV10": 4.39, "HSE06-D3(BJ)": 5.51}, "dipole_e_Å": -1.12, "other_bonds_since_the_reactants": "O46–Al54, Al80–F100 and Al89–F104 formed, and O46–Al80, Al54–O90, O71–Al89 and Al88–F100 parted"}, {"state": "the path's end", "is": "a minimum", "energy_eV": -0.75, "lengths_Å": {"Al88–F104": 1.92, "F104–H105": 2.23, "O90–H105": 0.97}, "stiff_vibrations_per_cm": [3688, 3756, 3825], "bonded_neighbours_Å": {"Al88": "F102 1.66, F104 1.92, O71 1.78, O82 1.89, O61 1.90", "O90": "H105 0.97, Al75 1.74, Al89 1.95", "F104": "Al89 1.74, Al88 1.92", "H105": "O90 0.97"}, "bader_charges_e": {"Al88": 2.52, "O90": -1.5, "F104": -0.89, "H105": 0.69, "sum over the atoms from the gas": -0.2}, "gap_eV": {"r²SCAN+rVV10": 4.03, "HSE06-D3(BJ)": 5.17}, "dipole_e_Å": -1.11, "other_bonds_since_the_reactants": "O46–Al54, Al80–F100 and Al89–F104 formed, and O46–Al80, Al54–O90, O71–Al89 and Al88–F100 parted"}]}, "structures": {"about": "Positions in Å of the reacting groups and the atoms that hold them, with the vacuum along +z. The minima and saddles are r²SCAN+rVV10's. The slab is periodic in its plane, so two bonded atoms may be printed a cell apart.", "the path's start": "O61 0.78 5.79 14.75; O71 -1.25 6.66 16.09; Al75 -1.60 2.72 14.76; O82 1.38 8.20 15.64; Al88 0.56 6.69 16.35; Al89 -2.68 5.65 15.37; O90 -1.95 3.89 15.97; F100 2.09 5.76 16.65; F102 0.38 7.26 17.92; F104 -3.33 5.67 16.99; H105 -2.43 3.90 16.80", "saddle 1": "O61 0.80 5.79 14.80; O71 -1.26 6.70 16.09; Al75 -1.59 2.75 14.75; O82 1.39 8.20 15.65; Al88 0.54 6.71 16.37; Al89 -2.67 5.66 15.36; O90 -1.93 3.91 15.96; F100 2.07 5.77 16.73; F102 0.36 7.29 17.94; F104 -3.32 5.67 16.98; H105 -2.42 3.91 16.80", "saddle 2": "O61 0.89 5.79 15.16; O71 -0.99 8.19 15.96; Al75 -1.43 2.91 14.58; O82 1.62 8.23 15.93; Al88 0.26 7.05 16.30; Al89 -2.69 5.57 15.12; O90 -1.99 3.90 15.86; F100 2.75 5.55 17.29; F102 0.19 6.39 17.81; F104 -2.40 6.15 16.68; H105 -1.63 4.08 16.73", "the path's end": "O61 0.79 5.82 15.17; O71 -0.87 8.69 16.25; Al75 -1.45 2.90 14.58; O82 1.46 8.24 15.74; Al88 0.01 7.14 16.28; Al89 -2.67 5.57 15.01; O90 -2.03 3.93 15.85; F100 2.81 5.49 17.31; F102 0.32 6.58 17.82; F104 -1.72 6.32 16.26; H105 -1.46 4.14 16.61"}, "notes_on_the_results": {"doubts": ["At the path's start F104–H105 parted already. No saddle was located for that, and one may lie higher.", "By the path's end, Al88–F100 parted too. The search didn't ask for that, and the energies include it.", "One of the potential's lowest adsorbed complexes reacted as DFT relaxed it, by this step or another, so there may be a way with no barrier.", "By the path's start F100 and F102 have already moved by over 1 Å, with Al80–F100 formed, and Al54–O90 parted. No saddle was located for that, and one may lie higher."]}, "run_times": ["search for the lowest product with the learned potential PET-MAD and D3(BJ), 3 runs (101 to 105 atoms): 395 to 575 s each on 16 vCPUs (AMD EPYC, Intel Xeon).", "r²SCAN+rVV10 relaxation in VASP, with the learned potential PET-MAD choosing the steps, 8 runs (99 to 105 atoms): 214 to 1,649 s each on 32 vCPUs (AMD EPYC, Intel Xeon).", "r²SCAN+rVV10 single point in VASP, after a rough start in RPBE, 13 runs (99 to 105 atoms): 176 to 298 s each on 32 vCPUs (AMD EPYC, Intel Xeon).", "r²SCAN+rVV10 relaxation of a molecule in VASP, with the learned potential PET-MAD choosing the steps (2 atoms): 112 s on 8 vCPUs (AMD EPYC).", "r²SCAN+rVV10 single point of a molecule in VASP, after a rough start in RPBE (2 atoms): 94 s on 8 vCPUs (AMD EPYC).", "relaxations with the learned potential PET-MAD and D3(BJ) (103 atoms): 340 s on 8 vCPUs (AMD EPYC).", "search for the step's paths with the learned potential PET-MAD and D3(BJ) (105 atoms): 5,645 s on 16 vCPUs (AMD EPYC).", "starts for a second search with the learned potential PET-MAD and D3(BJ) (105 atoms): 457 s on 8 vCPUs (AMD EPYC).", "searches for saddles and their ends with a learned potential, and not DFT (105 atoms): 184 s on one shared H100.", "single points on a second search's paths with the learned potential PET-MAD and D3(BJ) (105 atoms): 76 s on 4 vCPUs (Intel Xeon).", "r²SCAN+rVV10 search for saddles and their ends in VASP, with the learned potential PET-MAD choosing the steps (105 atoms): 4,474 s on 32 vCPUs (Intel Xeon).", "rev-vdW-DF2 single point in VASP, after a rough start in RPBE, 7 runs (103 to 105 atoms): 95 to 228 s each on 16 vCPUs (AMD EPYC).", "RPBE single point in VASP, after a rough start in RPBE, 7 runs (103 to 105 atoms): 95 to 191 s each on 16 vCPUs (AMD EPYC, Intel Xeon).", "HSE06-D3(BJ) single point in VASP, after a rough start in RPBE, 7 runs (103 to 105 atoms): 212 to 422 s each on 32 vCPUs (AMD EPYC, Intel Xeon).", "rev-vdW-DF2 single point of a molecule in VASP, after a rough start in RPBE (2 atoms): 34 s on 8 vCPUs (AMD EPYC).", "RPBE single point of a molecule in VASP, after a rough start in RPBE (2 atoms): 20 s on 8 vCPUs (AMD EPYC).", "HSE06-D3(BJ) single point of a molecule in VASP, after a rough start in RPBE (2 atoms): 30 s on 8 vCPUs (AMD EPYC).", "r²SCAN+rVV10 force constants by finite differences in VASP, 6 runs (103 to 105 atoms): 3,208 to 8,214 s each on 32 vCPUs (AMD EPYC, Intel Xeon).", "r²SCAN+rVV10 force constants by finite differences in VASP (2 atoms): 263 s on 8 vCPUs (AMD EPYC)."]}